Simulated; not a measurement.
{"material": "amorphous Si₆₉Al₃₁ oxide", "family": "silicate glasses and oxynitrides", "design": {"base": "Si", "second": "Al", "second_percent": 31, "third": null, "third_percent": 0, "fourth": null, "fourth_percent": 0, "nitrogen": 0}, "nominal_atomic_percent": {"Al": 10.9, "O": 64.85, "Si": 24.25}, "method": "One cell of this glass, which learned potentials quenched from the melt and DFT then relaxed. One cell's values scatter about the glass's. Springs kept the hot anions from pairing. So fast a quench leaves more disorder than a real glass has, and the composition may really crystallise or unmix. VASP then calculated the cells in r²SCAN+rVV10 at one k-point, without spin. A cell counts as relaxed if no force is over 0.15 eV/Å. A learned potential proposes how the ions follow a strain or a field, and directions in which it slides are pinned. That can leave one cell's modulus a fifth too high. The moduli are Voigt's averages, an upper bound. Neighbours are counted within 1.32 times the cation's usual distance to its three nearest anions, and their means are over the cations. The mean bond length averages each kind of bond's median. The formation energy is from the elements' crystals and molecules, whose runs had their own cutoff and k-meshes, with no correction. The electrons' responses are plain r²SCAN's. The spectrum is of independent electrons on a finer mesh, with the empty bands raised by HSE06's shift. Tauc's line is fitted where α is 30,000 to 200,000 per cm, and no gap is given where it ends well below the cells' lowest transitions. The index is at 633 nm, from ε∞ in a finite field, with that spectrum's dispersion.", "check_against_measurements": {"summary": "Against measurements on dense films and bulk glasses of oxides and oxynitrides, this method's mean error, and its root-mean-square error in a change, were: density 1% low and 5% (45 cases); Young's modulus 18% low and 21% (29 cases); index 1% high and 3% (34 cases); dielectric constant κ 3% low and 37% (76 cases); Tauc gap 13% low and 23% (31 cases, and 1 with no value). Over amorphous materials of all sorts, they were 1% high and 2% for 50 bond lengths, and 1% high and 13% for 53 coordination numbers. No formation energy or thermal conductivity was compared.", "properties": {"density": {"bar": "met", "least_change_taken_as_resolved": "12%"}, "Young's modulus": {"bar": "missed, with an error in a change of 21% (23% among films), against a bar of 11% and 64% for predicting no change", "least_change_taken_as_resolved": "26%"}, "refractive index": {"bar": "missed, with an error in a change of 4.1% among films, against a bar of 3.5% and 19% for predicting no change", "least_change_taken_as_resolved": "7%"}, "dielectric constant κ": {"bar": "missed, with an error in a change of 37% (45% among films), against a bar of 15% and 90% for predicting no change", "least_change_taken_as_resolved": "45%"}, "Tauc gap": {"bar": "missed, with an error in a change of 23%, against a bar of 9% and 39% for predicting no change", "least_change_taken_as_resolved": "26%"}, "mean bond length": {"bar": "missed, with an error in a change of 2.7% among films, against a bar of 2% and 22% for predicting no change", "least_change_taken_as_resolved": "4%"}, "mean coordination number": {"bar": "missed, with an error in a change of 13% (15% among films), against a bar of 10% and 69% for predicting no change", "least_change_taken_as_resolved": "17%"}}}, "atoms_in_the_cell": {"Al": 10, "O": 63, "Si": 24}, "density_g_per_cm3": 2.345, "youngs_modulus_gpa": 73.469, "mean_coordination": 4.059, "mean_bond_length_angstrom": 1.656, "formation_energy_ev_per_atom": -2.974, "static_dielectric_constant": 4.671, "refractive_index": 1.502, "tauc_gap_ev": 6.791, "bulk_modulus_gpa": 49.282, "shear_modulus_gpa": 29.352, "electronic_dielectric_constant": 2.23, "hse06_gap_between_levels_at_gamma_ev": 5.712, "failures": [], "structure_from_the_learned_potential": {"cubic_cell_side_angstrom": 11.143, "positions_angstrom": {"Al": [[1.8, 6.837, 5.35], [9.689, 9.738, 7.11], [1.54, 5.28, 9.614], [3.438, 3.111, 8.129], [8.05, 4.123, 1.146], [7.01, 7.449, 0.658], [10.407, 2.993, 0.882], [3.84, 0.908, 9.847], [5.749, 5.318, 0.08], [8.042, 1.689, 2.569]], "O": [[2.059, 7.564, 7.213], [4.325, 1.052, 8.131], [9.037, 2.529, 6.838], [8.624, 10.892, 10.648], [6.51, 8.76, 1.931], [7.342, 1.669, 9.3], [2.424, 0.544, 2.207], [7.158, 5.767, 1.127], [0.334, 2.387, 2.603], [3.931, 9.503, 1.867], [0.719, 0.048, 9.857], [3.168, 5.883, 4.947], [1.422, 9.695, 0.913], [9.031, 6.72, 4.183], [7.223, 3.836, 5.327], [5.312, 3.523, 8.765], [3.135, 10.072, 7.172], [6.209, 10.368, 9.423], [7.16, 3.316, 2.706], [10.179, 0.138, 6.568], [4.454, 8.059, 6.234], [10.934, 8.863, 7.876], [8.056, 8.283, 10.765], [5.191, 7.29, 0.598], [6.784, 7.184, 5.384], [0.08, 2.296, 5.4], [2.466, 1.988, 9.357], [3.324, 10.846, 10.893], [2.194, 8.533, 4.991], [0.204, 2.505, 10.669], [0.2, 1.972, 8.056], [3.947, 0.668, 5.459], [5.188, 2.559, 4.291], [8.97, 9.569, 1.712], [3.558, 3.06, 6.407], [2.529, 2.996, 1.386], [5.423, 5.758, 7.122], [9.719, 4.56, 0.969], [4.522, 7.391, 3.206], [3.045, 5.361, 2.436], [9.352, 5.089, 6.227], [2.618, 4.542, 8.568], [8.817, 2.239, 1.116], [5.763, 10.45, 6.806], [10.525, 9.091, 10.71], [7.541, 4.393, 7.918], [7.171, 0.189, 2.584], [1.701, 8.707, 9.584], [5.099, 1.727, 10.68], [6.829, 3.724, 10.949], [8.901, 8.509, 6.231], [8.141, 10.346, 8.095], [9.221, 1.736, 3.827], [5.419, 5.061, 3.711], [6.109, 5.922, 9.633], [0.482, 6.441, 8.95], [1.709, 5.167, 0.157], [2.58, 2.438, 4.009], [7.872, 9.173, 4.045], [6.481, 8.112, 7.833], [10.149, 4.245, 3.901], [0.28, 6.216, 5.12], [4.285, 4.521, 0.294]], "Si": [[8.194, 7.883, 4.964], [3.797, 2.243, 5.069], [2.012, 2.059, 2.561], [4.883, 8.231, 1.906], [6.176, 2.623, 9.967], [4.3, 0.035, 6.882], [2.888, 4.55, 1.044], [0.848, 1.625, 9.503], [10.011, 5.581, 4.829], [0.861, 9.715, 10.535], [6.106, 4.985, 8.361], [2.812, 10.466, 1.209], [7.645, 9.821, 2.618], [0.906, 7.88, 8.414], [6.574, 9.689, 7.965], [10.497, 2.662, 3.996], [6.257, 3.731, 4.032], [10.442, 1.693, 6.719], [9.071, 9.424, 0.1], [5.77, 7.253, 6.619], [4.024, 5.888, 3.61], [8.287, 3.93, 6.558], [2.987, 8.695, 6.363], [7.612, 0.1, 9.484]]}}, "structure_relaxed_by_dft": {"cubic_cell_side_angstrom": 11.139, "positions_angstrom": {"Al": [[1.799, 6.846, 5.344], [9.68, 9.739, 7.108], [1.554, 5.286, 9.607], [3.456, 3.106, 8.13], [8.057, 4.127, 1.145], [7.003, 7.446, 0.654], [10.408, 2.993, 0.882], [3.848, 0.908, 9.849], [5.747, 5.319, 0.092], [8.036, 1.696, 2.568]], "O": [[2.047, 7.565, 7.193], [4.334, 1.057, 8.133], [9.045, 2.536, 6.839], [8.608, 10.89, 10.658], [6.496, 8.764, 1.911], [7.341, 1.67, 9.292], [2.41, 0.545, 2.188], [7.167, 5.77, 1.128], [0.33, 2.386, 2.603], [3.918, 9.494, 1.864], [0.72, 0.043, 9.839], [3.165, 5.881, 4.954], [1.414, 9.683, 0.9], [9.017, 6.721, 4.178], [7.227, 3.833, 5.33], [5.31, 3.518, 8.774], [3.131, 10.079, 7.17], [6.203, 10.36, 9.424], [7.168, 3.328, 2.706], [10.183, 0.139, 6.569], [4.447, 8.058, 6.241], [10.925, 8.852, 7.862], [8.036, 8.282, 10.744], [5.183, 7.267, 0.604], [6.773, 7.171, 5.39], [0.089, 2.294, 5.395], [2.477, 1.985, 9.356], [3.324, 10.83, 10.879], [2.198, 8.54, 4.977], [0.215, 2.494, 10.675], [0.21, 1.982, 8.053], [3.961, 0.667, 5.455], [5.194, 2.561, 4.283], [8.956, 9.548, 1.709], [3.569, 3.054, 6.408], [2.512, 3.006, 1.387], [5.406, 5.749, 7.131], [9.727, 4.562, 0.967], [4.529, 7.391, 3.212], [3.055, 5.358, 2.441], [9.346, 5.101, 6.228], [2.639, 4.534, 8.585], [8.817, 2.242, 1.119], [5.767, 10.441, 6.807], [10.51, 9.092, 10.688], [7.534, 4.392, 7.919], [7.164, 0.196, 2.574], [1.698, 8.688, 9.572], [5.108, 1.716, 10.688], [6.832, 3.725, 10.953], [8.876, 8.524, 6.223], [8.144, 10.341, 8.098], [9.214, 1.734, 3.828], [5.426, 5.07, 3.722], [6.104, 5.92, 9.641], [0.479, 6.422, 8.933], [1.723, 5.193, 0.155], [2.585, 2.43, 4.006], [7.835, 9.161, 4.035], [6.475, 8.098, 7.839], [10.146, 4.246, 3.902], [0.276, 6.227, 5.119], [4.293, 4.506, 0.306]], "Si": [[8.175, 7.88, 4.962], [3.805, 2.241, 5.064], [2.007, 2.058, 2.558], [4.874, 8.226, 1.905], [6.18, 2.622, 9.974], [4.307, 0.038, 6.882], [2.89, 4.554, 1.047], [0.857, 1.626, 9.499], [10.005, 5.587, 4.825], [0.855, 9.706, 10.516], [6.101, 4.981, 8.367], [2.802, 10.457, 1.2], [7.629, 9.819, 2.61], [0.898, 7.866, 8.4], [6.576, 9.675, 7.967], [10.494, 2.662, 3.995], [6.264, 3.738, 4.034], [10.447, 1.697, 6.719], [9.06, 9.413, 0.093], [5.757, 7.244, 6.624], [4.027, 5.889, 3.618], [8.287, 3.935, 6.562], [2.982, 8.703, 6.357], [7.607, 0.1, 9.483]]}}, "run_times": ["melt and quench on the learned potential PET-MAD-S 1.6 (with VASP's single points, to correct its pressure), 6 runs (97 to 102 atoms): 2,769 to 5,760 s each on 4 vCPUs (AMD EPYC, Intel Xeon).", "r²SCAN+rVV10 relaxation in VASP, 6 runs (97 to 102 atoms): 228 to 786 s each on 16 vCPUs (AMD EPYC, Intel Xeon).", "r²SCAN response to a field in VASP, 4 runs (97 to 102 atoms): 565 to 1,538 s each on 16 vCPUs (AMD EPYC, Intel Xeon).", "r²SCAN+rVV10 force constants in VASP, 4 runs (97 to 102 atoms): 450 to 543 s each on 16 vCPUs (AMD EPYC, Intel Xeon).", "r²SCAN+rVV10 elastic constants in VASP, 6 runs (97 to 102 atoms): 591 to 1,081 s each on 16 vCPUs (AMD EPYC, Intel Xeon).", "HSE06 levels in VASP, 4 runs (97 to 102 atoms): 86 to 143 s each on 16 vCPUs (AMD EPYC).", "r²SCAN optical spectrum in VASP, 4 runs (97 to 102 atoms): 434 to 539 s each on 16 vCPUs (AMD EPYC, Intel Xeon).", "r²SCAN response to a field in VASP (again, by damped steps, as the Born charges had missed their sum rule), 2 runs (97 to 102 atoms): 1,861 to 1,974 s each on 16 vCPUs (AMD EPYC)."]}